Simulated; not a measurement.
{"formula": "ScPd2Cu", "space_group": "Fm-3m", "property": "plasma frequency and Fermi velocity", "method": {"name": "r²SCAN", "program": "The DFT code and BoltzTraP2 26.3.1", "known_error": "In our tests on 28 metals, its plasma frequencies missed the measured ones by 13% in the median and were mostly too high, most of all in the magnets Fe and FeSn, at 1.7 and 2.6 times the measured."}, "notes": ["BoltzTraP2 interpolated the bands from 680 irreducible k-points. The sums over the Fermi surface are at 300 K, without spin–orbit coupling. The plasma frequency is Drude's, unscreened. All electrons are taken to have one mean free path λ, which isn't calculated. Correlations that make electrons heavier are left out."], "caution": "The crystal's structure or ground state is in some doubt; see the notes after the results.", "values": {"plasma_frequency_eV": 5.78, "rms_fermi_velocity_1e5_m_per_s": 5.68, "resistivity_times_mean_free_path_1e-16_ohm_m2": 8.81}, "structure": {"cell": {"a": 6.248}, "sites": [["Sc", "4a", 0, 0, 0], ["Pd", "8c", 0.25, 0.25, 0.25], ["Cu", "4b", 0.5, 0.5, 0.5]], "relaxed_in": "r²SCAN", "starting_structure": "a calculated one from the Materials Project"}, "ground_state": {"method": "r²SCAN", "program": "dft", "energy_above_hull_meV_per_atom": 78, "magnetic_order": "none"}, "notes_on_the_results": {"notes": ["On their own k-mesh, these sums have 0.60 states per eV and atom at the Fermi level.", "The remaining notes are on the crystal's structure and ground state.", "Another structure of this formula, one from Alexandria in space group P4/mmm, lies 74 meV per atom below the crystal."]}, "run_times": {"this_property": ["r²SCAN single point with band energies, 7 runs (4 atoms, 9×9×9 k-mesh): from 4 s (bands at 56 k-points) to 10 s (bands at 680 k-points) on 4 vCPUs (Intel Xeon), summing to 51 s.", "BoltzTraP2, band interpolation and Boltzmann transport, 4 runs (4 atoms, 3 bands): from 6 s (56 irreducible k-points) to 9 s (680 irreducible k-points) on 4 vCPUs (AMD EPYC), summing to 28 s.", "Together these used 5.3 vCPU-minutes."]}}